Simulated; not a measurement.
{"formula": "NpH2Br8", "space_group": "C2/m", "property": "Bader charges", "method": {"name": "r²SCAN+rVV10, with Bader's analysis of the density", "program": "our DFT code", "known_error": "In our tests on over 100 crystals, our DFT code's and VASP's mean charges of an element differed by 0.01 e in the median, and by about 0.3 e at most, in perchlorates, where our DFT code's match a calculation with all the electrons."}, "notes": ["Sites are numbered by element in the order of the structure's list, and are given only where an element's atoms differ by 0.05 e or more.", "A Bader charge is not an oxidation state: in a salt it's usually smaller, and in an alloy it also counts how the atoms share the space.", "Our own script averages the atoms' charges, and gives any maximum of the density on a bond between two like atoms of a non-metal or metalloid to those atoms.", "The values leave out spin–orbit coupling.", "The remaining notes are on the crystal's structure and ground state.", "A partly filled 5f shell has several states in r²SCAN, and a calculation can end in one that is up to 0.1 eV per atom above the lowest, with another gap and another ranking of the magnetic orders.", "The ground state's moments on neptunium are the spins alone, without the orbital moments that spin–orbit coupling brings. The real moments on neptunium, and their order, may be quite different, or they may vanish.", "r²SCAN puts the filled 5f levels of neptunium too high and the empty ones too low, so the real gap may be much wider than r²SCAN's, as it was by 1.5 to 2 eV in our tests of three dioxides.", "r²SCAN+rVV10 can choose the wrong magnetic order, or give one to a crystal that really has none."], "caution": "The crystal's structure or ground state is in some doubt; see the notes after the results.", "values": {"mean_charges_e": {"Np": 2.1, "H": 0.16, "Br": -0.3}, "charges_of_unlike_sites_e": {"Br1": -0.35, "Br2": -0.14, "Br3": -0.36}, "mean_basin_volumes_Å3": {"Np": 17.5, "H": 5.4, "Br": 37.5}}, "structure": {"cell": {"a": 13.36, "b": 7.797, "c": 6.321, "beta": 89.69}, "sites": [["Np", "2a", 0, 0, 0], ["H", "4i", 0.2374, 0, 0.2989], ["Br", "4i", 0.1625, 0, 0.769], ["Br", "4i", 0.3442, 0, 0.2903], ["Br", "8j", 0.0784, 0.2373, 0.2413]], "relaxed_in": "r²SCAN+rVV10", "starting_structure": "a calculated one from the Open Quantum Materials Database"}, "ground_state": {"method": "r²SCAN+rVV10", "program": "our DFT code", "energy_above_hull_meV_per_atom": 46, "magnetic_order": "antiferromagnetic"}, "notes_on_the_results": {"notes": ["The remaining notes are on the crystal's structure and ground state.", "The crystal's relaxation moved far from the starting structure."]}, "run_times": {"this_property": ["Our DFT code, r²SCAN+rVV10 single point with Bader charges (22 atoms, 64 k-points, spin-polarised): 1.7 min on 16 vCPUs (Intel Xeon)."]}}